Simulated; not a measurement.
{"formula": "ZrTaFe2", "space_group": "P4/mmm", "property": "Bader charges", "method": {"name": "r²SCAN, with Bader's analysis of the density", "program": "our DFT code", "known_error": "In our tests on over 100 crystals, our DFT code's and VASP's mean charges of an element differed by 0.01 e in the median, and by about 0.3 e at most, in perchlorates, where our DFT code's match a calculation with all the electrons."}, "notes": ["A Bader charge is not an oxidation state: in a salt it's usually smaller, and in an alloy it also counts how the atoms share the space.", "Our own script averages the atoms' charges, and gives any maximum of the density on a bond between two like atoms of a non-metal or metalloid to those atoms.", "Electrons between the atoms, as in an electride, count as an atom's unless the density has a maximum there.", "The values leave out spin–orbit coupling.", "The remaining notes are on the crystal's structure and ground state.", "r²SCAN puts the magnetic metals Cr, Fe and Co too low in energy beside many of their compounds, so one that has been made can seem unstable, most of all where that element is among its competing phases.", "r²SCAN can give a metal moments that are too large, or that the real one lacks, and can choose the wrong order."], "caution": "The crystal's structure or ground state is in some doubt; see the notes after the results.", "values": {"mean_charges_e": {"Zr": 1.23, "Ta": 0.79, "Fe": -1.01}, "mean_basin_volumes_Å3": {"Zr": 14.2, "Ta": 15.0, "Fe": 15.8}}, "structure": {"cell": {"a": 3.089, "c": 6.373}, "sites": [["Zr", "1a", 0, 0, 0], ["Ta", "1b", 0, 0, 0.5], ["Fe", "2h", 0.5, 0.5, 0.2691]], "relaxed_in": "r²SCAN", "starting_structure": "a calculated one from the Alexandria database"}, "ground_state": {"method": "r²SCAN", "program": "our DFT code", "energy_above_hull_meV_per_atom": 116, "magnetic_order": "antiferromagnetic"}, "notes_on_the_results": {"notes": ["The remaining notes are on the crystal's structure and ground state.", "In its magnetic order, a distortion strains the crystal by up to 1.1%, which is averaged out in the structure that is given."]}, "run_times": {"this_property": ["Our DFT code, r²SCAN single point with Bader charges (8 atoms, 1,728 k-points, spin-polarised): 1.8 min on 16 vCPUs (AMD EPYC)."]}}